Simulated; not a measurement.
{"formula": "PdAl", "space_group": "Pm-3m", "property": "orbital make-up of the electronic states", "method": {"name": "r²SCAN, with Löwdin's projections of the states", "program": "our DFT code", "known_error": "In our tests on 61 crystals, our DFT code and VASP agreed within 0.05 eV on a centre and 1 point on a share nine times in ten, but another choice of orbitals often changes a share by 10 to 60% of itself, and typically moves a centre by 0.1 eV, or by 0.3 for an early metal's d and 0.7 for a metal's p."}, "notes": ["Our DFT code projects the states on free atoms' orbitals, made orthogonal by Löwdin's method, and our own script averages over energy, so counts and shares are approximate.", "A shell's centre is the mean energy of the middle 80% of its filled states, over all its element's atoms, and its marks are the means around their 10% and 90% points. Its count includes its share of the bonds, so a formally empty shell has one too.", "Energies are from the Fermi level, and states are counted down to −12 eV, or −17 for Al 3p. A shell may have gaps between its marks, so its centre is a mean and needn't be a level. Weight in a distant band can pull a mark far out, and the centre too.", "Densities of states are of both spins, and are converged to about 5%, except beside narrow peaks and in dips. Those at the Fermi level are averaged over about 0.1 eV, so beside a steep edge they take in its tail.", "The rest of the states lies in shells that aren't named, such as most elements' outer s, or in no orbital, as between the atoms. Most metals' empty p shells aren't projected on, so their neighbours' counts and shares take in part of that weight.", "The remaining notes are on the crystal's structure and ground state.", "A real form can lie above another if it is made at high pressure or temperature. DFT can also misrank two forms, as r²SCAN puts rutile above anatase, and hcp Co above bcc."], "values": {"filled_shells": {"Pd 4d": {"electrons_per_atom": 9.4, "centre_eV": -4.14, "lower_mark_eV": -6.1, "upper_mark_eV": -2.3}, "Al 3p": {"electrons_per_atom": 2.2, "centre_eV": -4.34, "lower_mark_eV": -8.0, "upper_mark_eV": -0.7}}, "states_at_the_fermi_level_per_eV_per_atom": 0.3, "mean_states_per_eV_per_atom_in_ranges_from_the_fermi_level": {"−1.5 to 0 eV": 0.39, "−0.3 to 0 eV": 0.32, "0 to 0.3 eV": 0.28, "0 to 1.5 eV": 0.23}, "shares_at_the_fermi_level_percent": {"Al 3p": 49, "Pd 4d": 33, "the rest": 18}, "states_at_the_fermi_level_per_eV_per_atom_of_its_element": {"Pd 4d": 0.2, "Al 3p": 0.29}}, "structure": {"cell": {"a": 3.052}, "sites": [["Pd", "1a", 0, 0, 0], ["Al", "1b", 0.5, 0.5, 0.5]], "relaxed_in": "r²SCAN", "starting_structure": "a calculated one from the Materials Project"}, "ground_state": {"method": "r²SCAN", "program": "our DFT code", "energy_above_hull_meV_per_atom": 35, "magnetic_order": "none"}, "notes_on_the_results": {"notes": ["Within 1.5 eV of the Fermi level the density of states, per eV and atom and averaged over about 0.1 eV, is highest (0.65) at −1.05 eV. It stays above half of that from −1.23 to −0.23 eV. Within 1.5 eV of the Fermi level it is lowest (0.16) at the lower end of that range.", "The remaining notes are on the crystal's structure and ground state.", "The crystal lies 35 meV per atom above another structure of this formula, one from the Materials Project in space group P2_13."]}, "run_times": {"this_property": ["Our DFT code, r²SCAN single point with density of states (2 atoms, 12×12×12 k-mesh, 21×21×21 k-mesh for the density of states): 7 s on 4 vCPUs (Intel Xeon)."]}}